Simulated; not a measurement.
{"formula": "CoP4", "space_group": "P2_1/c", "property": "magnetic ground state among collinear orders", "method": {"name": "r²SCAN", "program": "dft", "known_error": "On metals of V to Ni other than oxides and halides in our tests, it told rightly whether a magnet has a net moment or is an antiferromagnet in 82 of 96, made strong magnets' net moments 14% too large on average, and gave moments to 13 of 22 that have no magnetic order. Its competing phases and elements may have used any of our builds. Put on one zero, their energies agreed within 0.13 meV per atom in nine of ten, but about one magnetic run in fifty ended in another state."}, "notes": ["The moments are spins alone, and a site's is that within a sphere whose radius is about 0.4 of its atom's shortest bond.", "r²SCAN puts the magnetic metals Cr, Fe and Co too low in energy beside many of their compounds, so one that has been made can seem unstable, most of all where that element is among its competing phases.", "Plain r²SCAN's moments in the antiferromagnetic metals that we tested were about right where the measured ones are large, but 1 to 2 μB too high where those are about 2 μB or less. Plain r²SCAN also gives moments, small or large, to many metals that have no magnetic order."], "caution": "Some of these results are doubtful; see the notes after them.", "values": {"magnetic_order": "antiferromagnetic", "kind_of_order_is_decided_in_this_method": true, "net_moment_μB_per_formula_unit": 0.0, "site_moments_μB": {"Co": [0.53, -0.53]}, "list_of_orders": [{"order": "the ground state's order (spins opposed in all of the Co–Co pairs at 4.06 Å, none at 4.65 Å, all at 4.69 Å, all at 6.61 Å and none at 6.65 Å)", "energy_meV_per_magnetic_atom": -2.5}, {"order": "spins opposed in half of the Co–Co pairs at 4.06 Å, none at 4.65 Å, all at 4.69 Å, all at 6.61 Å and 2/3 at 6.65 Å (0.3 μB on Co)", "energy_meV_per_magnetic_atom": -2.4}, {"order": "spins opposed in half of the Co–Co pairs at 4.06 Å, all at 4.65 Å, none at 4.69 Å, all at 6.61 Å and 2/3 at 6.65 Å (0.3 μB on Co)", "energy_meV_per_magnetic_atom": -1.6}, {"order": "spins opposed in none of the Co–Co pairs at 4.06 Å, none at 4.65 Å, all at 4.69 Å, all at 6.61 Å and 2/3 at 6.65 Å (0.3 μB on Co)", "energy_meV_per_magnetic_atom": -1.2}, {"order": "no moments", "energy_meV_per_magnetic_atom": 0}]}, "structure": {"cell": {"a": 4.701, "b": 4.669, "c": 6.686, "beta": 100.18}, "sites": [["Co", "2a", 0, 0, 0], ["P", "4e", 0.21, 0.1902, 0.7486], ["P", "4e", 0.3755, 0.6571, 0.0797]], "relaxed_in": "r²SCAN", "starting_structure": "a calculated one from the Alexandria database"}, "ground_state": {"method": "r²SCAN", "program": "dft", "energy_above_hull_meV_per_atom": 102}, "notes_on_the_results": {"notes": ["By their coarse meshes of k-points, the list's energies can be several meV off.", "Spins are opposed in all of the Co–Co pairs at 4.08 Å and in none at 4.67 Å. The spins form alternating (1 0 −2) layers, 2.9 Å apart. Only some starts reach its moments, and DFT often gives such a metal moments that the real one lacks, so this one's may not be real.", "This is the lowest state found from 13 collinear starts. The list's distances and energies, per Co, are from rougher runs with fewer k-points, on the structure relaxed from parallel spins. With the two compared states relaxed and with the full k-points, this state lies 8.4 meV per Co below the state without moments.", "The ground state's bands, in r²SCAN, touch or overlap only slightly, and that functional can close a real gap."]}}